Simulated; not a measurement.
{"formula": "EuY3V4O16", "space_group": "C222", "property": "orbital make-up of the electronic states", "method": {"name": "r²SCAN, with Löwdin's projections of the states", "program": "our DFT code", "known_error": "In our tests on 61 crystals, our DFT code and VASP agreed within 0.05 eV on a centre and 1 point on a share nine times in ten, but another choice of orbitals often changes a share by 10 to 60% of itself, and typically moves a centre by 0.1 eV, or by 0.3 for an early metal's d and 0.7 for a metal's p."}, "notes": ["Our DFT code projects the states on free atoms' orbitals, made orthogonal by Löwdin's method, and our own script averages over energy, so counts and shares are approximate.", "A shell's centre is the mean energy of the middle 80% of its filled states, over all its element's atoms, and its marks are the means around their 10% and 90% points. Its count includes its share of the bonds, so a formally empty shell has one too.", "What a shell has below the lowest energy that is counted, as in the 2s bands of N, O and F, is left out, so its count can be short.", "Energies are from the valence-band top, and states are counted down to −12 eV. A shell may have gaps between its marks, so its centre is a mean and needn't be a level. Weight in a distant band can pull a mark far out, and the centre too.", "The shares of the highest filled and the lowest empty state are means over any states that are degenerate with them. Those within 0.3 eV can differ, since a flatter band nearby can outweigh that state.", "The rest of the states lies in shells that aren't named, such as most elements' outer s, or in no orbital, as between the atoms. Most metals' empty p shells aren't projected on, so their neighbours' counts and shares take in part of that weight.", "The d shells of Eu and Y are wide enough to take in part of the neighbours' states, so their weight in the filled states can be too high.", "These states are calculated without spin–orbit coupling, which would split Eu 4f.", "The remaining notes are on the crystal's structure and ground state.", "r²SCAN puts Eu's filled 4f levels too high, which narrows the gap of a compound of divalent Eu or closes it, and its volume can be 5% too small. It also binds trivalent Eu too weakly, by about 0.6 eV for each Eu atom beyond its usual error, in our test against measurement.", "Beside the open 4f shell of trivalent Ce, Eu or Yb, the gap in r²SCAN usually opens at the 4f levels, and was 4 to 8 times too narrow in our tests on five oxides.", "r²SCAN can choose the wrong magnetic order, or give one to a crystal that really has none."], "caution": "The crystal's structure or ground state is in some doubt; see the notes after the results.", "values": {"filled_shells": {"Eu 5d": {"electrons_per_atom": 1.1, "centre_eV": -2.74, "lower_mark_eV": -3.9, "upper_mark_eV": -1.2}, "Eu 4f": {"electrons_per_atom": 6.1, "centre_eV": -0.74, "lower_mark_eV": -1.7, "upper_mark_eV": -0.1}, "Y 4d": {"electrons_per_atom": 1.1, "centre_eV": -2.69, "lower_mark_eV": -3.9, "upper_mark_eV": -1.1}, "V 3d": {"electrons_per_atom": 2.9, "centre_eV": -3.14, "lower_mark_eV": -3.9, "upper_mark_eV": -2.0}, "O 2p": {"electrons_per_atom": 4.8, "centre_eV": -2.07, "lower_mark_eV": -3.7, "upper_mark_eV": -0.6}}, "shares_within_0.3_eV_of_the_valence_band_top_percent": {"O 2p": 51, "Eu 4f": 46, "V 3d": 1, "the rest": 1}, "shares_within_0.3_eV_of_the_conduction_band_bottom_percent": {"Eu 4f": 90, "O 2p": 7, "V 3d": 1, "the rest": 1}, "shares_of_the_highest_filled_state_percent": {"Eu 4f": 69, "O 2p": 27, "V 3d": 1, "Eu 5d": 1, "the rest": 2}, "shares_of_the_lowest_empty_state_percent": {"Eu 4f": 92, "O 2p": 5, "V 3d": 1, "the rest": 1}, "other_spins_edge_below_the_valence_band_top_eV": 0.18, "other_spins_edge_above_the_conduction_band_bottom_eV": 2.46, "top_and_bottom_have_opposite_spins": false}, "structure": {"cell": {"a": 6.303, "b": 10.108, "c": 10.137}, "sites": [["Eu", "2a", 0, 0, 0], ["Y", "2c", 0.5, 0, 0.5], ["Y", "4k", 0.25, 0.25, 0.2516], ["V", "2b", 0, 0.5, 0], ["V", "2d", 0, 0, 0.5], ["V", "4k", 0.25, 0.25, 0.7468], ["O", "8l", 0.0752, 0.1593, 0.838], ["O", "8l", 0.0766, 0.3424, 0.656], ["O", "8l", 0.1707, 0.4069, 0.092], ["O", "8l", 0.1731, 0.0919, 0.4083]], "relaxed_in": "r²SCAN", "starting_structure": "a guess, made by putting other elements into another crystal's structure, and relaxing or resizing it with learned potentials"}, "ground_state": {"method": "r²SCAN", "program": "our DFT code", "energy_above_hull_meV_per_atom": 1, "magnetic_order": "ferromagnetic", "kind_of_order_is_decided_in_this_method": false}, "notes_on_the_results": {"notes": ["The remaining notes are on the crystal's structure and ground state.", "Its Eu has a moment of about 6 μB, which marks it as trivalent, or nearly so. The real trivalent ion has no moment in its ground state, since its orbital moment, which is left out here, cancels its spin. r²SCAN also puts its one empty majority-spin 4f level at or just above the Fermi level, which closes any real gap or makes it far too narrow.", "The magnetic order is undecided, since the lowest states are too close to rank with confidence.", "The gap depends on the order: in r²SCAN and on the same k-points, another state, with opposed spins and no net moment, has a gap that is 0.06 eV wider."]}, "run_times": {"this_property": ["Our DFT code, r²SCAN single point with density of states (24 atoms, 108 k-points, 726-point k-mesh for the density of states, spin-polarised): 4.6 min on 16 vCPUs (Intel Xeon)."]}}